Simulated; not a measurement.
{"formula": "Sc5SeS4", "space_group": "Immm", "property": "surface energy and work function", "of": {"face": "(0 0 1)", "termination": "half a plane of ScSe, with S at 1.86 Å beneath it as cut"}, "method": {"name": "r²SCAN on a slab", "program": "dft", "known_error": "In our r²SCAN tests, work functions were 0.2 eV too low on average and up to 0.7 (37 faces of 16 crystals), and five elements' mean surface energies within 21% of measurement; compounds' are untested."}, "notes": ["The surface stress is rough: in our test on one face of a metal, it went from 0.8 to 1.9 N/m with the mesh and the thickness.", "The cut leaves half of one plane on each side, and a face that ends in a whole plane can have very different values.", "The cut breaks 10.2 Sc–S (2.63 Å) and 10.2 Sc–Se (2.73 Å) bonds per nm², for the two new faces together.", "The slab is bare and stoichiometric. A learned potential (PET-OMat) chose its cut and starting positions, from which r²SCAN relaxed it. A reconstruction may have been missed, and no other thickness was tried."], "caution": "The crystal's structure or ground state is in some doubt; see the notes after the results.", "structure": {"cell": {"a": 3.714, "b": 5.268, "c": 18.603}, "sites": [["Sc", "2a", 0, 0, 0], ["Sc", "4i", 0, 0, 0.1997], ["Sc", "4i", 0, 0, 0.3928], ["Se", "2d", 0.5, 0, 0.5], ["S", "4j", 0.5, 0, 0.1002], ["S", "4j", 0.5, 0, 0.2975]], "relaxed_in": "r²SCAN", "starting_structure": "a calculated one from the Alexandria database", "slab": {"atoms": 40, "thickness_A": 18.6, "surface_cell": {"a": 5.27, "b": 7.43, "gamma": 90.0}}}, "values": {"surface_energy_J_per_m2": 0.77, "work_function_eV": 2.9, "tensile_surface_stress_averaged_over_directions_N_per_m": 1.6, "outer_atoms_move_out_from_slab_middle_A": {"Sc": -0.4, "Se": 0.19}}, "ground_state": {"method": "r²SCAN", "program": "dft", "energy_above_hull_meV_per_atom": 42, "magnetic_order": "none"}, "notes_on_the_results": {"notes": ["The remaining notes are on the crystal's structure and ground state.", "Another structure of this formula, one from Alexandria in space group R-3m, lies 9 meV per atom below the crystal."]}, "run_times": {"this_property": ["The learned potential PET-OMat, first guess at the structure, which DFT may not use (10 atoms): 13 s on 4 vCPUs (Intel Xeon).", "The learned potential PET-OMat, screening and relaxations of candidate slabs, 3 runs (at most 112 atoms): from 45 s (1 face) to 2.4 min (14 faces) on 16 vCPUs, summing to 4.2 min.", "r²SCAN relaxation in a fixed cell, 4 runs (cell with vacuum): from 23 s (40 atoms, 35 k-points, 5 steps) to 89 s (60 atoms, 20 k-points, 5 steps) on 16 vCPUs (AMD EPYC), summing to 3.8 min.", "r²SCAN single point, 8 runs: from 24 s (10 atoms, 1,125 k-points) to 76 s (60 atoms, 48 k-points, cell with vacuum) on 16 vCPUs, summing to 6.5 min.", "Together these used 3.9 vCPU-hours.", "These runs were for 4 cuts of its faces together."]}}